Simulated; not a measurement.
{"formula": "La2Pd2Ag3", "space_group": "C2/m", "property": "Bader charges", "method": {"name": "r²SCAN, with Bader's analysis of the density", "program": "our DFT code", "known_error": "In our tests on over 100 crystals, our DFT code's and VASP's mean charges of an element differed by 0.01 e in the median, and by about 0.3 e at most, in perchlorates, where our DFT code's match a calculation with all the electrons."}, "notes": ["A Bader charge is not an oxidation state: in a salt it's usually smaller, and in an alloy it also counts how the atoms share the space.", "Our own script averages the atoms' charges, and gives any maximum of the density on a bond between two like atoms of a non-metal or metalloid to those atoms.", "Electrons between the atoms, as in an electride, count as an atom's unless the density has a maximum there."], "structure": {"cell": {"a": 10.08, "b": 4.303, "c": 7.207, "beta": 98.27}, "sites": [["La", "4i", 0.3816, 0, 0.6708], ["Pd", "4i", 0.0962, 0, 0.6539], ["Ag", "2a", 0, 0, 0], ["Ag", "4i", 0.3063, 0, 0.1116]], "relaxed_in": "r²SCAN", "starting_structure": "a calculated one from the Alexandria database"}, "values": {"mean_charges_e": {"La": 1.48, "Pd": -0.95, "Ag": -0.36}, "mean_basin_volumes_Å3": {"La": 22.3, "Pd": 22.8, "Ag": 21.5}}, "ground_state": {"method": "r²SCAN", "program": "our DFT code", "energy_above_hull_meV_per_atom": 36, "magnetic_order": "none"}, "run_times": {"this_property": ["Our DFT code, r²SCAN single point with Bader charges (7 atoms, 576 k-points): 14 s on 16 vCPUs (AMD EPYC)."]}}